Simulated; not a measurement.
{"formula": "Sc3Pd2Zn9", "space_group": "Immm", "property": "electric field gradients and quadrupole couplings", "method": {"name": "r²SCAN", "program": "our DFT code", "known_error": "In our tests on 74 crystals, 83 quadrupole couplings of various elements lay typically 10% from the measured ones, and within 25% four times in five, though small ones can be far off."}, "notes": ["The gradients are for atoms at rest. Vzz is the tensor's principal value of largest size. A coupling is the size of eQVzz/h, for the isotope's tabulated quadrupole moment Q (Stone, IAEA, INDC(NDS)-0833, 2021). A site's number counts its element's sites in the structure's order.", "The gradient at Pd is what is left of large parts that cancel. In our repeats of gradients over 0.3 × 10²¹ V/m² that passed our other checks, our DFT code's and VASP's sizes differed by over a quarter at 3 of 36 sites of Pd and 12 of 55 of Pt."], "caution": "Some of these results are doubtful; see the notes after them.", "values": {"sites": {"Sc1": {"Vzz_1e21_V_per_m2": -2.75, "asymmetry": 0.92, "Vzz_axis": "along c", "isotope": "45Sc", "quadrupole_coupling_size_MHz": 14.6, "highest_NQR_line_MHz": 2.85}, "Sc2": {"Vzz_1e21_V_per_m2": -1.8, "asymmetry": 0.45, "Vzz_axis": "along c", "isotope": "45Sc", "quadrupole_coupling_size_MHz": 9.59, "highest_NQR_line_MHz": 2.01}, "Pd": {"Vzz_1e21_V_per_m2": 3.49, "asymmetry": 1.0, "isotope": "105Pd", "quadrupole_coupling_size_MHz": 55.7, "highest_NQR_line_MHz": 14.7}, "Zn1": {"Vzz_1e21_V_per_m2": -3.52, "asymmetry": 0.57, "isotope": "67Zn", "quadrupole_coupling_size_MHz": 10.4, "highest_NQR_line_MHz": 2.95}, "Zn2": {"Vzz_1e21_V_per_m2": -3.94, "asymmetry": 0.76, "isotope": "67Zn", "quadrupole_coupling_size_MHz": 11.6, "highest_NQR_line_MHz": 3.2}, "Zn3": {"Vzz_1e21_V_per_m2": 3.46, "asymmetry": 0.94, "isotope": "67Zn", "quadrupole_coupling_size_MHz": 10.2, "highest_NQR_line_MHz": 2.72}}}, "structure": {"cell": {"a": 4.228, "b": 8.553, "c": 12.444}, "sites": [["Sc", "2a", 0, 0, 0], ["Sc", "4i", 0, 0, 0.3003], ["Pd", "4h", 0, 0.183, 0.5], ["Zn", "2d", 0.5, 0, 0.5], ["Zn", "8l", 0, 0.2791, 0.1322], ["Zn", "8l", 0, 0.3594, 0.3328]], "relaxed_in": "r²SCAN", "starting_structure": "a calculated one from the Alexandria database"}, "ground_state": {"method": "r²SCAN", "program": "our DFT code", "energy_above_hull_meV_per_atom": 22, "magnetic_order": "none"}, "notes_on_the_results": {"notes": ["At Pd, Zn1, Zn2 and Zn3, a coarser mesh of k-points may change the gradient by up to a quarter, or by 0.04 × 10²¹ V/m² where it is small.", "Where the asymmetry is near 1, Vzz's sign and axis say little."]}, "run_times": {"this_property": ["Our DFT code, r²SCAN single point with electric field gradients, 2 runs (14 atoms): 18 s (400 k-points) and 28 s (864 k-points) on 16 vCPUs (AMD EPYC)."]}}